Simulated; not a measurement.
{"formula": "YbFe2P2", "space_group": "I4/mmm", "property": "relaxed structure and formation energy", "method": {"name": "r²SCAN", "program": "our DFT code", "known_error": "On magnetic metals in our tests, it missed measured formation enthalpies by 0.08 eV per atom and volumes by 2% on average. Its competing phases and elements may have used any of our builds. Put on one zero, their energies agreed within 0.13 meV per atom in nine of ten, but about one magnetic run in fifty ended in another state."}, "notes": ["A learned potential took the relaxation's first steps, and DFT finished it. No distortion of lower symmetry was looked for, except any that an order of spins or orbitals brings, so the crystal may be unstable against one.", "In our tests the cohesive energies of 22 transition metals missed by 0.4 eV per atom on average, and a compound carries its elements' errors in proportion.", "The states at the Fermi level are averaged over about 0.1 eV.", "Our list of phases has no other structure of this formula, so none was compared.", "r²SCAN binds trivalent Yb too weakly, by about 0.6 eV for each Yb atom beyond its usual error, and divalent YbCl₂ by 0.4, in our tests against measurement. It also puts Yb's filled 4f levels too high, which narrows the gap of a compound of divalent Yb or closes it. r²SCAN puts the magnetic metals Cr, Fe and Co too low in energy beside many of their compounds, so one that has been made can seem unstable, most of all where that element is among its competing phases. In our tests, the formation energies of CoSb, Co₂P, Zr₂Co, HfCo₂, FeGe, FeSi and Cr₃Si lay about 0.1 to 0.2 eV per atom above measured ones, but those of Pt's alloys with Cr or Fe (CrPt₃, FePt, FePt₃ and Fe₃Pt) lay about as far below.", "In square sheets of Fe in tetrahedra, r²SCAN gives moments that are too large, and often a gap. Real crystals with such sheets are mostly metals, with smaller moments or, as in FeSe and LiFeAs, no magnetic order."], "caution": "Some of these results are doubtful; see the notes after them.", "structure": {"cell": {"a": 3.79, "c": 9.518}, "sites": [["Yb", "2a", 0, 0, 0], ["Fe", "4d", 0, 0.5, 0.25], ["P", "4e", 0, 0, 0.366]], "relaxed_in": "r²SCAN", "before_relaxation": {"source": "a calculated one from the Alexandria database", "space_group": "I4/mmm", "cell": {"a": 3.823, "c": 9.514}, "sites": [["Yb", "2a", 0, 0, 0], ["Fe", "4d", 0, 0.5, 0.25], ["P", "4e", 0, 0, 0.3646]]}}, "values": {"formation_energy_eV_per_atom": -0.833, "energy_above_hull_meV_per_atom": 0, "cohesive_energy_eV_per_atom": 4.46, "band_gap_eV": 0.0, "states_at_fermi_level_per_eV_per_atom": 0.59, "unenhanced_sommerfeld_coefficient_mJ_per_K2_per_mol_of_atoms": 1.4, "density_g_per_cm3": 8.42, "volume_Å3_per_atom": 13.68, "magnetic_order": "antiferromagnetic", "kind_of_order_is_decided_in_this_method": false, "net_moment_μB_per_formula_unit": 0.0, "formation_energy_with_spin_orbit_eV_per_atom": -0.844, "band_gap_with_spin_orbit_eV": 0.0, "states_at_fermi_level_with_spin_orbit_per_eV_per_atom": 0.88, "dimensions_of_bonding": 3, "is_polar": false, "nearest_neighbours_Å": {"Fe–P": 2.19, "Yb–P": 2.97}, "neighbours": {"Yb": "8 P at 2.97 Å and 8 Fe at 3.04 Å [distorted YbP₈ cube; 2 more P at 3.48 Å]", "Fe": "4 P at 2.19 Å, 4 Fe at 2.68 Å and 4 Yb at 3.04 Å [FeP₄ tetrahedron, angles 105 to 120°]", "P": "4 Fe at 2.19 Å, 1 P at 2.55 Å and 4 Yb at 2.97 Å"}, "shortest_distances_of_other_pairs_Å": {"Yb–Yb": 3.79}, "lowest_mixture_of_other_formulas": [{"formula": "YbFe5P3", "space_group": "Pnma", "share_of_atoms": 0.6, "formation_energy_eV_per_atom": -0.599, "structure_is_from": "the Materials Project"}, {"formula": "YbP", "space_group": "Fm-3m", "share_of_atoms": 0.267, "formation_energy_eV_per_atom": -1.438, "structure_is_from": "the Materials Project"}, {"formula": "FeP", "space_group": "Pnma", "share_of_atoms": 0.133, "formation_energy_eV_per_atom": -0.45, "structure_is_from": "the Materials Project"}], "energy_above_that_mixture_meV_per_atom": -29}, "notes_on_the_results": {"notes": ["The values with spin–orbit coupling rest on a further run, with no atom moved and the spins started along c. All the others leave it out. In our tests on six compounds, our DFT code and VASP differed by 0.01 eV per atom on average in the coupling's effect on the formation energy. The coupling's change in the states at the Fermi level is only rough, above all near a band's edge, since its tetrahedra aren't corrected for the bands' curvature.", "The hull is built from a list of measured and predicted phases of these elements, in the same method. Most of those were relaxed by a learned potential and then loosely by DFT, which in a few left the potential's cell as it was. Where a further search of such a phase's structure and magnetic order ended lower and lowers the hull, that result counts.", "Through its 8 P, Yb shares faces with 4 Yb, edges with 4 Yb and 8 Fe, and corners with 16 Fe. Through its 4 P, Fe shares edges with 4 Yb and 4 Fe, and corners with 8 Yb and 4 Fe (Fe–P–Fe 120°).", "The formation energy is relative to fcc Yb, ferromagnetic bcc Fe and black P (measured enthalpies usually start from red P or else from white P, which lies higher).", "The relaxed crystal is itself among the listed phases, one built by analogy with a form of CeFe₂P₂.", "The magnetic order is undecided, since the lowest states are too close to rank with confidence. DFT often gives a metal weak moments that the real one lacks, so this one's may not be real.", "Spin–orbit coupling's change in the states at the Fermi level is so large that it may come from a sharp peak in the density of states, and is then unreliable."]}, "run_times": {"relaxation_and_ground_state": ["The learned potential PET-OMat, first guess at the structure, which DFT may not use (5 atoms): 9 s on 4 vCPUs (Intel Xeon).", "Our DFT code, r²SCAN single point, 19 runs: from 6 s (5 atoms, 512 k-points, light settings) to 46 s (10 atoms, 256 k-points, spin-polarised, light settings) on 4 vCPUs (Intel Xeon), summing to 6.3 min.", "Our DFT code, r²SCAN single point, 3 runs (10 atoms, spin-polarised): from 12 s (288 k-points, light settings) to 20 s (784 k-points) on 16 vCPUs, summing to 47 s.", "Our DFT code, r²SCAN relaxation, 4 runs (5 atoms, 576 k-points, spin-polarised): from 25 s (6 steps) to 42 s (8 steps) on 4 vCPUs (Intel Xeon), summing to 2.4 min.", "Our DFT code, r²SCAN relaxation, 4 runs (10 atoms, spin-polarised): from 23 s (294 k-points, 5 steps) to 64 s (256 k-points, 16 steps) on 16 vCPUs, summing to 2.8 min.", "Our DFT code, r²SCAN single point with band energies (10 atoms, 784 k-points, bands at 160 k-points, spin-polarised): 24 s on 16 vCPUs (Intel Xeon).", "Our DFT code, r²SCAN single point with density of states (10 atoms, 128 k-points, 1,024-point k-mesh for the density of states, spin-polarised): 26 s on 16 vCPUs (Intel Xeon).", "Our DFT code, r²SCAN+SOC single point with density of states (10 atoms, 128 k-points, 1,024-point k-mesh for the density of states): 44 s on 16 vCPUs (Intel Xeon).", "Together these used 2.0 vCPU-hours."]}}